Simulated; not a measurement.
{"material": "amorphous Si₆₄Zn₂₄Ti₁₂ oxide", "nominal_atomic_percent": {"O": 63.77, "Si": 23.19, "Ti": 4.35, "Zn": 8.7}, "how_its_cells_were_made": "The learned potential PET-MAD-S 1.6 cooled 6 melts of about 99 atoms (starting temperature 3700 to 4300 K) at 82 to 94 K/ps, with its pressure corrected to DFT's, to 45% of their starting temperature, and then to 300 K in a few ps. VASP, in r²SCAN+rVV10 without spin, then relaxed each glass's atoms and volume at 0 K. Springs kept the hot anions from pairing. So fast a quench leaves more disorder than a real glass has, and the composition may really crystallise or unmix.", "cell": "Number 1 of 6. One cell's values scatter about the glass's.", "atoms_in_the_cell": {"O": 63, "Si": 23, "Ti": 4, "Zn": 9}, "structure": {"method": "A learned potential's quench, last relaxed in r²SCAN+rVV10 by our DFT code.", "cubic_cell_side_angstrom": 11.05, "positions_angstrom": {"O": [[3.49, 6.36, 0.92], [9.29, 6.39, 2.48], [2.61, 7.17, 9.64], [9.31, 8.62, 8.73], [6.55, 8.31, 9.41], [9.29, 2.52, 9.07], [6.64, 9.74, 7.02], [1.35, 0.06, 1.05], [2.82, 2.22, 1.76], [4.04, 9.12, 8.68], [7.88, 1.0, 3.58], [8.01, 0.28, 9.84], [3.46, 3.37, 4.5], [1.32, 9.37, 8.98], [7.27, 5.16, 3.69], [4.79, 4.37, 1.78], [2.61, 7.7, 4.34], [2.83, 5.4, 6.15], [10.58, 6.62, 7.46], [5.78, 5.62, 10.74], [2.69, 3.03, 7.11], [2.47, 7.72, 7.12], [1.19, 4.57, 8.7], [9.2, 1.71, 0.5], [8.91, 4.11, 6.95], [0.88, 6.31, 0.35], [0.9, 9.18, 2.91], [5.23, 7.01, 6.93], [5.52, 2.03, 2.98], [7.86, 4.74, 9.37], [7.88, 7.04, 7.31], [5.88, 6.74, 2.12], [0.13, 3.42, 0.83], [6.22, 2.11, 10.81], [0.35, 3.79, 6.32], [5.11, 9.33, 2.81], [6.95, 2.75, 8.01], [10.33, 1.76, 2.83], [2.98, 10.3, 4.08], [4.66, 8.94, 5.51], [0.87, 9.31, 5.45], [6.63, 2.25, 5.44], [5.02, 3.89, 6.63], [10.64, 10.85, 7.03], [6.9, 7.64, 4.53], [8.84, 3.78, 2.09], [9.57, 2.16, 5.31], [5.5, 0.09, 4.64], [0.75, 1.97, 8.33], [2.19, 8.63, 0.74], [9.73, 4.66, 4.46], [4.85, 8.82, 0.24], [5.58, 10.78, 9.66], [4.82, 6.08, 4.43], [2.76, 1.37, 10.24], [10.67, 8.98, 0.73], [9.93, 10.75, 4.47], [10.6, 0.2, 9.74], [4.94, 1.31, 7.32], [9.44, 8.69, 6.1], [6.51, 10.75, 0.99], [2.58, 0.04, 7.46], [3.93, 0.01, 1.2]], "Si": [[6.57, 0.59, 10.66], [1.01, 9.57, 1.35], [6.24, 6.42, 3.69], [8.81, 5.03, 3.16], [9.43, 1.17, 4.03], [1.85, 9.1, 4.2], [2.7, 0.96, 0.73], [9.88, 3.69, 5.73], [1.17, 3.33, 7.65], [4.55, 9.92, 4.21], [5.88, 2.52, 6.84], [9.4, 1.21, 10.04], [5.1, 9.98, 1.34], [5.25, 9.17, 9.77], [2.29, 7.11, 0.18], [6.41, 1.34, 4.13], [10.46, 9.9, 5.73], [9.96, 2.72, 1.55], [2.56, 8.39, 8.57], [5.0, 5.84, 1.11], [9.41, 7.66, 7.39], [8.3, 3.57, 8.33], [3.52, 3.94, 6.01]], "Ti": [[3.78, 7.01, 5.65], [6.56, 8.02, 6.3], [0.96, 0.14, 8.18], [4.06, 3.05, 2.78]], "Zn": [[1.3, 6.12, 7.32], [7.77, 9.77, 8.55], [10.61, 9.28, 9.91], [6.54, 3.88, 10.63], [4.73, 10.44, 7.02], [0.69, 4.52, 10.53], [10.5, 7.14, 1.4], [6.93, 6.45, 9.12], [3.48, 1.48, 8.54]]}}, "density": {"method": "The volume that VASP's r²SCAN+rVV10 gave after the learned potential's quench.", "known_error": "It was 4% from the measured density (root mean square) in 45 oxide glasses and dense films.", "g_per_cm3": 3.0}, "thermal_conductivity": {"method": "Calculated by the harmonic theory of Allen and Feldman, in r²SCAN+rVV10 without spin, by our plane-wave PAW DFT code. That relaxed the cell's atoms again at its volume, to 0.003 eV/Å, and found its force constants by perturbation theory, at 500 eV and Γ. They were interpolated to 4×4×4 wavevectors, with the long-ranged forces of the Born charges. A mode's diffusivity sums its couplings to the others by the heat flux, and we gave that sum's delta function a Gaussian's standard deviation of 1.4 meV, which is four spacings of the lower half of the modes. The modes have Bose–Einstein statistics, and the structure is frozen at every temperature. Anharmonicity, the long free paths of sound waves, any electrons' heat and a film's interfaces are left out.", "known_error": "It usually reads low, and it failed its check on films. For about 55 bulk oxide glasses at room temperature, it gave a median 0.8 of the measured value, and 0.65 to 1.1 for eight in ten. About a quarter of those were measured as diffusivities, which we multiplied by our own heat capacities. For 19 oxide and nitride films the median was 0.8 too, but that range was 0.5 to 1.6, and it predicted the changes between one laboratory's films no better than assuming none. In–Zn and In–Ga–Zn oxides read 0.45 to 0.75, and no oxide of Hf or Zr could be checked. Other temperatures are nearly unchecked, and the cold values can be much lower still, as Si₃N₄'s was at 100 K.", "at_300_k_w_per_m_k": 0.788, "along_x_y_and_z_at_300_k_w_per_m_k": [0.756, 0.738, 0.871], "by_temperature_w_per_m_k": {"100 K": 0.424, "150 K": 0.565, "200 K": 0.663, "250 K": 0.734, "300 K": 0.788, "400 K": 0.863, "500 K": 0.911, "600 K": 0.942}}, "dielectric_response": {"method": "Perturbation theory in r²SCAN+rVV10 by our DFT code, on a shifted 2×2×2 mesh, with the ions' part from the harmonic modes at Γ. One soft mode can dominate that part in a cell.", "known_error": "These weren't themselves checked against measurements. In 356 oxide cells both constants were a median 2% above those of a method in VASP, whose static constant erred by about 25% against measured oxides. That one was 1.6 to 1.8 times too high for five of nine films with much La or Zr, and only 0.4 to 0.6 of the four highest measured constants, those of Nb₂O₅, SrTa₂O₆, LaLuO₃ and a bismuth borate.", "electronic_dielectric_constant": 2.67, "static_dielectric_constant": 6.54, "mean_born_charges_e": {"O": -1.77, "Si": 3.35, "Ti": 4.0, "Zn": 2.06}}, "run_times": ["r²SCAN+rVV10 relaxation, perturbation theory with a field and Allen–Feldman sums in our DFT code (99 atoms): 485 s on 16 vCPUs (AMD EPYC)."]}